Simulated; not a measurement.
{"formula": "Cs3La2AcSe6", "space_group": "C2/m", "property": "refractive index and optical absorption", "method": {"name": "r²SCAN+rVV10 by independent particles, moved to HSE06's gap, without excitons, local fields, phonons or spin–orbit coupling", "program": "dft", "known_error": "In our tests on 54 crystals with direct gaps over 1.2 eV, it missed the refractive index measured below the gap by 3% on average, while Abbe numbers were about a quarter too high, and absorption near the edge was often only half the measured."}, "notes": ["r²SCAN+rVV10 misplaces the f levels of La, so the transitions from or to them are unreliable.", "The onsets share the error of HSE06's gap. In our tests on 150 semiconductors to which it gave 1 to 4 eV, HSE06 missed the measured gap by 0.3 eV on average, and was up to about 1 eV too narrow in ionic ones.", "Coordinates of k are in the reciprocal axes of the conventional cell.", "The remaining notes are on the crystal's structure and ground state.", "The gap in r²SCAN+rVV10 is typically 20 to 30% too narrow, by our tests.", "With spin–orbit coupling a gap in r²SCAN+rVV10 is usually too narrow, so it needn't be nearer the real one than the gap without."], "caution": "Some of these results are doubtful; see the notes after them.", "values": {"refractive_index_at_long_wavelengths": 2.21, "electronic_permittivity": 4.87, "refractive_index_at_589_nm": 2.34, "refractive_index_at_589_nm_by_polarisation": {"perpendicular to the ab plane": 2.26, "along b": 2.37, "along a": 2.37}, "birefringence_at_long_wavelengths": 0.082, "birefringence_at_589_nm": 0.11, "abbe_number": 11, "onset_of_direct_absorption_at_1_per_μm_eV": 3.25, "onset_above_band_gap_eV": 0.26, "onset_of_direct_absorption_at_10_per_μm_eV": 3.41, "direct_absorption_at_589_nm_per_μm": 0, "efficiency_of_an_ideal_solar_cell_0.5_μm_thick_by_direct_absorption_percent": 2.4}, "structure": {"cell": {"a": 7.799, "b": 13.507, "c": 8.724, "beta": 107.34}, "sites": [["Cs", "2a", 0, 0, 0], ["Cs", "4g", 0, 0.3346, 0], ["La", "4h", 0, 0.1668, 0.5], ["Ac", "2d", 0, 0.5, 0.5], ["Se", "4i", 0.2241, 0, 0.6947], ["Se", "8j", 0.2355, 0.3296, 0.6953]], "relaxed_in": "r²SCAN+rVV10", "starting_structure": "a calculated one from the Alexandria database"}, "ground_state": {"method": "r²SCAN+rVV10", "program": "dft", "energy_above_hull_meV_per_atom": 2, "magnetic_order": "none"}, "notes_on_the_results": {"notes": ["Every transition is moved up by 0.49 eV, which makes the least direct gap 3.16 eV, as in HSE06. The band gap in HSE06 is 3.00 eV, and without phonons nothing is absorbed between the two.", "The transition across r²SCAN+rVV10's least direct gap, at a point near k = (0.51, 0.35, −0.49), is forbidden or nearly so: its Kane energy 2|p|²/m is under 0.01 eV. The first transition at that point whose mean Kane energy is 1 eV or more lies 0.13 eV higher.", "The polarisations' onsets lie close together: their spread, from where one reaches 1 per μm to where all do, is 0.01 eV.", "Up to 10 eV, the mean ε₂, smoothed by 0.1 eV, has peaks of 5.7 at 4.6 eV and 7.5 at 7.0 eV.", "Sunlight (AM1.5G) offers 1.9 mA/cm² above the band gap of 3.00 eV, of which a film 500 nm thick on a mirror, with no reflection at its front, absorbs 1.0 by direct transitions. With only the radiative loss of a perfect absorber with that gap, a film's efficiency would be 2.4%.", "Spin–orbit coupling, which is left out, narrows the least direct gap by 0.09 eV, and may move the onsets by as much."]}, "run_times": {"this_property": ["HSE06 single point with band energies (12 atoms, 3×3×3 k-mesh, bands at 8 k-points): 40 s on 32 vCPUs (Intel Xeon).", "r²SCAN+rVV10 single point with independent-particle optics, 2 runs (12 atoms, 36 k-points): 99 s (1 k-point for the optics, 66 empty bands) and 36 min (111 empty bands, k·p interpolation between the k-points) on 4 vCPUs (Intel Xeon).", "Together these used 2.9 vCPU-hours."]}}